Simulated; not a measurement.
{"series": "Core levels of the products of the adsorption of SiCl4 on hydroxylated amorphous oxides", "what_changes": "the oxide", "about": "These values are gathered from the members' own records, and the series may have further members that aren't given here. A pair of members is compared in the methods that have both. The methods disagree on it if two put it in opposite orders, each by more than any stated margin, and it's otherwise too close to tell if one is within that margin. Signs are counted likewise. A percentage is null where the mean size is within the margin. Agreement between methods doesn't show that they're right.", "quantities": [{"quantity": "Si 2p3/2 binding energy from the clean face's vacuum level, in eV", "methods_and_checks": ["Plane-wave PAW DFT in VASP 6.6.1, as the difference of total energies with and without a core hole, corrected on a surface for the hole's periodic images. Each functional takes the same structure, which r²SCAN+rVV10 in our DFT code relaxed, mostly from a learned potential's proposal. Each element's binding energies are tied to one measured line, so the functionals' agreement on their size shows little, and it's their changes between members that test them. The runs have a frozen core, and on our test molecules r²SCAN's 2p shifts of Al, Si, P and S were on average 6 to 7% larger than all-electron PySCF's, by up to 0.6 eV, and some metals' were off by as large a share or more. A small shift whose initial- and final-state parts nearly cancel can be off by a larger one. A member with unlike atoms of an element gives the sort that its note names. Unless the quantity names an element, that atom can be of another element from one member to the next, as the one that binds comes first. Outside metals each face has its own zero, its vacuum level, so a change of binding energy between faces includes that of their potentials, and spectra wouldn't show it as it stands. Members can differ in their site and coverage, and their own records have the known errors."], "members": [{"member": "amorphous InGaZnO₄ with 6.9 OH per nm²", "note": "2p3/2 of Si in Cl3Si, bonded to 3 Cl, and to O of the surface; its sort is unchecked against measurements", "r²SCAN": 108.35, "HSE06": 108.46, "PBEsol": 108.05}, {"member": "amorphous HfO₂ with 6.7 OH per nm²", "note": "2p3/2 of Si in Cl3Si, bonded to 3 Cl, and to O of the surface; its sort is unchecked against measurements", "r²SCAN": 108.03, "HSE06": 108.12, "PBEsol": 107.77}, {"member": "amorphous Ta₂O₅ with 4.7 OH per nm²", "note": "2p3/2 of Si in Cl3Si, bonded to 3 Cl, and to O of the surface; its sort is unchecked against measurements", "r²SCAN": 107.56, "HSE06": 107.64, "PBEsol": 107.34}], "agreement": {"margin": 0.1, "all methods": {"on_each_member's_sign": {"agree": 3, "disagree": 0}, "on_each_pair's_order": {"agree": 3, "disagree": 0}}, "HSE06 against r²SCAN": {"on_each_member's_sign": {"agree": 3, "disagree": 0}, "on_each_pair's_order": {"agree": 3, "disagree": 0}, "mean_difference": 0.0933, "mean_absolute_difference_as_percent_of_the_mean_size": 0.1, "mean_absolute_difference_in_changes_between_members_as_percent_of_their_mean_size": 3.8}, "PBEsol against r²SCAN": {"on_each_member's_sign": {"agree": 3, "disagree": 0}, "on_each_pair's_order": {"agree": 3, "disagree": 0}, "mean_difference": -0.26, "mean_absolute_difference_as_percent_of_the_mean_size": 0.2, "mean_absolute_difference_in_changes_between_members_as_percent_of_their_mean_size": 10.1}}}, {"quantity": "shift from free SiCl4's Si bonded to 4 Cl, in eV", "methods_and_checks": ["Plane-wave PAW DFT in VASP 6.6.1, as the difference of total energies with and without a core hole, corrected on a surface for the hole's periodic images. Each functional takes the same structure, which r²SCAN+rVV10 in our DFT code relaxed, mostly from a learned potential's proposal. Each element's binding energies are tied to one measured line, so the functionals' agreement on their size shows little, and it's their changes between members that test them. The runs have a frozen core, and on our test molecules r²SCAN's 2p shifts of Al, Si, P and S were on average 6 to 7% larger than all-electron PySCF's, by up to 0.6 eV, and some metals' were off by as large a share or more. A small shift whose initial- and final-state parts nearly cancel can be off by a larger one. A member with unlike atoms of an element gives the sort that its note names. Unless the quantity names an element, that atom can be of another element from one member to the next, as the one that binds comes first. Outside metals each face has its own zero, its vacuum level, so a change of binding energy between faces includes that of their potentials, and spectra wouldn't show it as it stands. Members can differ in their site and coverage, and their own records have the known errors."], "members": [{"member": "amorphous InGaZnO₄ with 6.9 OH per nm²", "note": "2p3/2 of Si in Cl3Si, bonded to 3 Cl, and to O of the surface; counted from free SiCl4's Si bonded to 4 Cl; its sort is unchecked against measurements", "r²SCAN": -1.85, "HSE06": -1.82, "PBEsol": -1.94}, {"member": "amorphous HfO₂ with 6.7 OH per nm²", "note": "2p3/2 of Si in Cl3Si, bonded to 3 Cl, and to O of the surface; counted from free SiCl4's Si bonded to 4 Cl; its sort is unchecked against measurements", "r²SCAN": -2.17, "HSE06": -2.16, "PBEsol": -2.22}, {"member": "amorphous Ta₂O₅ with 4.7 OH per nm²", "note": "2p3/2 of Si in Cl3Si, bonded to 3 Cl, and to O of the surface; counted from free SiCl4's Si bonded to 4 Cl; its sort is unchecked against measurements", "r²SCAN": -2.64, "HSE06": -2.64, "PBEsol": -2.65}], "agreement": {"margin": 0.1, "all methods": {"on_each_member's_sign": {"agree": 3, "disagree": 0}, "on_each_pair's_order": {"agree": 3, "disagree": 0}}, "HSE06 against r²SCAN": {"on_each_member's_sign": {"agree": 3, "disagree": 0}, "on_each_pair's_order": {"agree": 3, "disagree": 0}, "mean_difference": 0.0133, "mean_absolute_difference_as_percent_of_the_mean_size": 0.6, "mean_absolute_difference_in_changes_between_members_as_percent_of_their_mean_size": 3.8}, "PBEsol against r²SCAN": {"on_each_member's_sign": {"agree": 3, "disagree": 0}, "on_each_pair's_order": {"agree": 3, "disagree": 0}, "mean_difference": -0.05, "mean_absolute_difference_as_percent_of_the_mean_size": 2.3, "mean_absolute_difference_in_changes_between_members_as_percent_of_their_mean_size": 10.1}}}, {"quantity": "Cl 2p3/2 binding energy from the clean face's vacuum level, in eV", "methods_and_checks": ["Plane-wave PAW DFT in VASP 6.6.1, as the difference of total energies with and without a core hole, corrected on a surface for the hole's periodic images. Each functional takes the same structure, which r²SCAN+rVV10 in our DFT code relaxed, mostly from a learned potential's proposal. Each element's binding energies are tied to one measured line, so the functionals' agreement on their size shows little, and it's their changes between members that test them. The runs have a frozen core, and on our test molecules r²SCAN's 2p shifts of Al, Si, P and S were on average 6 to 7% larger than all-electron PySCF's, by up to 0.6 eV, and some metals' were off by as large a share or more. A small shift whose initial- and final-state parts nearly cancel can be off by a larger one. A member with unlike atoms of an element gives the sort that its note names. Unless the quantity names an element, that atom can be of another element from one member to the next, as the one that binds comes first. Outside metals each face has its own zero, its vacuum level, so a change of binding energy between faces includes that of their potentials, and spectra wouldn't show it as it stands. Members can differ in their site and coverage, and their own records have the known errors."], "members": [{"member": "amorphous InGaZnO₄ with 6.9 OH per nm²", "note": "2p3/2 of Cl, bonded to Ga of the surface; its sort is unchecked against measurements", "r²SCAN": 203.04, "HSE06": 203.04, "PBEsol": 203.06}, {"member": "amorphous HfO₂ with 6.7 OH per nm²", "note": "2p3/2 of Cl, bonded to Hf of the surface; its sort is unchecked against measurements", "r²SCAN": 202.2, "HSE06": 202.2, "PBEsol": 202.23}, {"member": "amorphous Ta₂O₅ with 4.7 OH per nm²", "note": "2p3/2 of Cl in Cl3Si, bonded to Si; its sort is unchecked against measurements", "r²SCAN": 204.28, "HSE06": 204.28, "PBEsol": 204.24}], "agreement": {"margin": 0.1, "all methods": {"on_each_member's_sign": {"agree": 3, "disagree": 0}, "on_each_pair's_order": {"agree": 3, "disagree": 0}}, "HSE06 against r²SCAN": {"on_each_member's_sign": {"agree": 3, "disagree": 0}, "on_each_pair's_order": {"agree": 3, "disagree": 0}, "mean_difference": 0.0, "mean_absolute_difference_as_percent_of_the_mean_size": 0.0, "mean_absolute_difference_in_changes_between_members_as_percent_of_their_mean_size": 0.0}, "PBEsol against r²SCAN": {"on_each_member's_sign": {"agree": 3, "disagree": 0}, "on_each_pair's_order": {"agree": 3, "disagree": 0}, "mean_difference": 0.00333, "mean_absolute_difference_as_percent_of_the_mean_size": 0.0, "mean_absolute_difference_in_changes_between_members_as_percent_of_their_mean_size": 3.4}}}, {"quantity": "shift from free SiCl4's Cl bonded to Si, in eV", "methods_and_checks": ["Plane-wave PAW DFT in VASP 6.6.1, as the difference of total energies with and without a core hole, corrected on a surface for the hole's periodic images. Each functional takes the same structure, which r²SCAN+rVV10 in our DFT code relaxed, mostly from a learned potential's proposal. Each element's binding energies are tied to one measured line, so the functionals' agreement on their size shows little, and it's their changes between members that test them. The runs have a frozen core, and on our test molecules r²SCAN's 2p shifts of Al, Si, P and S were on average 6 to 7% larger than all-electron PySCF's, by up to 0.6 eV, and some metals' were off by as large a share or more. A small shift whose initial- and final-state parts nearly cancel can be off by a larger one. A member with unlike atoms of an element gives the sort that its note names. Unless the quantity names an element, that atom can be of another element from one member to the next, as the one that binds comes first. Outside metals each face has its own zero, its vacuum level, so a change of binding energy between faces includes that of their potentials, and spectra wouldn't show it as it stands. Members can differ in their site and coverage, and their own records have the known errors."], "members": [{"member": "amorphous InGaZnO₄ with 6.9 OH per nm²", "note": "2p3/2 of Cl, bonded to Ga of the surface; counted from free SiCl4's Cl bonded to Si; its sort is unchecked against measurements", "r²SCAN": -3.67, "HSE06": -3.68, "PBEsol": -3.64}, {"member": "amorphous HfO₂ with 6.7 OH per nm²", "note": "2p3/2 of Cl, bonded to Hf of the surface; counted from free SiCl4's Cl bonded to Si; its sort is unchecked against measurements", "r²SCAN": -4.51, "HSE06": -4.52, "PBEsol": -4.47}, {"member": "amorphous Ta₂O₅ with 4.7 OH per nm²", "note": "2p3/2 of Cl in Cl3Si, bonded to Si; counted from free SiCl4's Cl bonded to Si; its sort is unchecked against measurements", "r²SCAN": -2.44, "HSE06": -2.44, "PBEsol": -2.46}], "agreement": {"margin": 0.1, "all methods": {"on_each_member's_sign": {"agree": 3, "disagree": 0}, "on_each_pair's_order": {"agree": 3, "disagree": 0}}, "HSE06 against r²SCAN": {"on_each_member's_sign": {"agree": 3, "disagree": 0}, "on_each_pair's_order": {"agree": 3, "disagree": 0}, "mean_difference": -0.00667, "mean_absolute_difference_as_percent_of_the_mean_size": 0.2, "mean_absolute_difference_in_changes_between_members_as_percent_of_their_mean_size": 0.5}, "PBEsol against r²SCAN": {"on_each_member's_sign": {"agree": 3, "disagree": 0}, "on_each_pair's_order": {"agree": 3, "disagree": 0}, "mean_difference": 0.0167, "mean_absolute_difference_as_percent_of_the_mean_size": 0.8, "mean_absolute_difference_in_changes_between_members_as_percent_of_their_mean_size": 2.9}}}, {"quantity": "shift from the substrate's own line, of a surface atom that the species has changed, in eV", "methods_and_checks": ["Plane-wave PAW DFT in VASP 6.6.1, as the difference of total energies with and without a core hole, corrected on a surface for the hole's periodic images. Each functional takes the same structure, which r²SCAN+rVV10 in our DFT code relaxed, mostly from a learned potential's proposal. Each element's binding energies are tied to one measured line, so the functionals' agreement on their size shows little, and it's their changes between members that test them. The runs have a frozen core, and on our test molecules r²SCAN's 2p shifts of Al, Si, P and S were on average 6 to 7% larger than all-electron PySCF's, by up to 0.6 eV, and some metals' were off by as large a share or more. A small shift whose initial- and final-state parts nearly cancel can be off by a larger one. A member with unlike atoms of an element gives the sort that its note names. Unless the quantity names an element, that atom can be of another element from one member to the next, as the one that binds comes first. Outside metals each face has its own zero, its vacuum level, so a change of binding energy between faces includes that of their potentials, and spectra wouldn't show it as it stands. Members can differ in their site and coverage, and their own records have the known errors."], "members": [{"member": "amorphous InGaZnO₄ with 6.9 OH per nm²", "note": "1s of surface O bonded to Ga, and to Si of the species; its sort is unchecked against measurements", "r²SCAN": 1.75, "HSE06": 1.77, "PBEsol": 1.62}, {"member": "amorphous HfO₂ with 6.7 OH per nm²", "note": "4f7/2 of surface Hf bonded to 6 O, and to Cl of the species; its sort is unchecked against measurements", "r²SCAN": 0.33, "HSE06": 0.35, "PBEsol": 0.3}, {"member": "amorphous Ta₂O₅ with 4.7 OH per nm²", "note": "1s of surface O bonded to Ta, and to Si of the species; its sort is unchecked against measurements", "r²SCAN": 0.44, "HSE06": 0.35, "PBEsol": 0.38}], "agreement": {"margin": 0.1, "all methods": {"on_each_member's_sign": {"agree": 3, "disagree": 0}, "on_each_pair's_order": {"agree": 2, "disagree": 0, "too_close_to_tell": 1}}, "HSE06 against r²SCAN": {"on_each_member's_sign": {"agree": 3, "disagree": 0}, "on_each_pair's_order": {"agree": 2, "disagree": 0, "too_close_to_tell": 1}, "mean_difference": -0.0167, "mean_absolute_difference_as_percent_of_the_mean_size": 5.2, "mean_absolute_difference_in_changes_between_members_as_percent_of_their_mean_size": 7.7}, "PBEsol against r²SCAN": {"on_each_member's_sign": {"agree": 3, "disagree": 0}, "on_each_pair's_order": {"agree": 2, "disagree": 0, "too_close_to_tell": 1}, "mean_difference": -0.0733, "mean_absolute_difference_as_percent_of_the_mean_size": 8.7, "mean_absolute_difference_in_changes_between_members_as_percent_of_their_mean_size": 7.0}}}]}